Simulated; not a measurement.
{"material": "amorphous Ge₁₇Sb₈Te₇₅", "family": "selector and phase-change alloys", "design": {"base": "Te", "second": "Sb", "second_percent": 8, "third": "Ge", "third_percent": 17, "fourth": null, "fourth_percent": 0}, "nominal_atomic_percent": {"Ge": 17.0, "Sb": 8.0, "Te": 75.0}, "method": "A learned potential (a NEP) cooled 6 melts of about 100 atoms (starting temperature 1200 K) at 0.7 K/ps, under 0.3 GPa, and another, PET-MAD, annealed them. r²SCAN+rVV10 then relaxed each glass's atoms and volume at 0 K. The melts were cooled under a load, which was chosen to bring six trial glasses near their measured densities. So fast a quench leaves more disorder than a real glass has, and the composition may really crystallise or unmix. VASP then calculated the cells in r²SCAN+rVV10 at one k-point, without spin. A cell counts as relaxed if no force is over 0.15 eV/Å. A learned potential proposes how the ions follow a strain or a field, and directions in which it slides are pinned. That can leave one cell's modulus a fifth too high. The moduli are Voigt's averages, an upper bound. Neighbours are counted within 0.4 Å of the sum of their covalent radii but not across four-membered rings, and their means are over the atoms. The mean bond length averages each kind of bond's median. The formation energy is from the elements' crystals and molecules, whose runs had their own cutoff and k-meshes, with no correction. The electrons' responses are plain r²SCAN's. The spectrum is of independent electrons on a finer mesh, with the empty bands raised by HSE06's shift. Tauc's line is fitted where α is 100,000 to 400,000 per cm. The index is at 1550 nm, from that spectrum alone. The index leaves out the defects' absorption, below the Tauc gap or under 0.25 eV in r²SCAN. A nearly gapless cell's index can be a fifth from the others'.", "check_against_measurements": {"summary": "Against measurements on chalcogenide films and glasses, this method's mean error, and its root-mean-square error in a change, were: density 3% low and 4% (32 cases, and 1 with no value); Young's modulus 14% low and 20% (32 cases); index 7% high and 11% (18 cases); dielectric constant κ 4% high and 24% (8 cases, and 2 with no value); Tauc gap 22% low and 29% (27 cases). Over amorphous materials of all sorts, they were 1% high and 2% for 50 bond lengths, and 1% high and 13% for 53 coordination numbers. Between like materials the Tauc gap did no better than predicting no change. There were too few cases to judge dielectric constant κ. No formation energy or thermal conductivity was compared.", "properties": {"density": {"bar": "met", "least_change_taken_as_resolved": "10%"}, "Young's modulus": {"bar": "missed, with an error in a change of 20%, against a bar of 13% and 44% for predicting no change", "least_change_taken_as_resolved": "22%"}, "refractive index": {"bar": "missed, with an error in a change of 11%, against a bar of 3.5% and 22% for predicting no change", "least_change_taken_as_resolved": "13%"}, "mean bond length": {"bar": "missed, with an error in a change of 2.7% among films, against a bar of 2% and 22% for predicting no change", "least_change_taken_as_resolved": "4%"}, "mean coordination number": {"bar": "missed, with an error in a change of 13% (15% among films), against a bar of 10% and 69% for predicting no change", "least_change_taken_as_resolved": "17%"}}, "failed": {"Tauc gap, between like materials": "an error in a change of 29%, against a bar of 9% and 24% for predicting no change"}}, "remarks": ["Tauc's line is fitted to the cells' mean r²SCAN spectrum of independent electrons, raised by that much, where α is 100,000 to 400,000 cm⁻¹."], "density_g_per_cm3": {"mean": 5.619, "standard_error": 0.034, "cells": 6}, "youngs_modulus_gpa": {"mean": 20.54, "standard_error": 0.399, "cells": 6}, "refractive_index": {"mean": 4.624, "standard_error": 0.142, "cells": 4}, "tauc_gap_ev": {"mean": 0.639, "standard_error": 0.026, "cells": 4}, "mean_coordination": {"mean": 2.533, "standard_error": 0.018, "cells": 6}, "mean_bond_length_angstrom": {"mean": 2.762, "standard_error": 0.01, "cells": 6}, "formation_energy_ev_per_atom": {"mean": 0.06, "standard_error": 0.002, "cells": 6}, "reuss_lower_bound_on_youngs_modulus_gpa": 18.663, "neighbours": {"Ge": {"Ge": {"number": 0.118, "median_distance_angstrom": 2.538}, "Te": {"number": 3.529, "median_distance_angstrom": 2.645}}, "Sb": {"Ge": {"number": 0.021, "median_distance_angstrom": 2.692}, "Te": {"number": 3.167, "median_distance_angstrom": 2.904}}, "Te": {"Ge": {"number": 0.8, "median_distance_angstrom": 2.645}, "Sb": {"number": 0.338, "median_distance_angstrom": 2.904}, "Te": {"number": 1.071, "median_distance_angstrom": 2.853}}}, "spectrum": {"note": "Near and below the gap it includes the defect states that so fast a quench leaves.", "photon_energy_ev": [0.1, 0.6, 1.1, 1.6, 2.1, 2.6, 3.1, 3.6], "epsilon_2": [0.0, 6.508, 8.076, 15.506, 19.237, 18.493, 15.38, 12.681]}, "notes_on_the_results": {"remarks": ["Cell 1 gave no response to a field. Its gap in r²SCAN is under 0.25 eV, which is too narrow for a finite field.", "Cell 2 gave no response to a field. Its gap in r²SCAN is under 0.25 eV, which is too narrow for a finite field.", "Cell 3 gave no response to a field. The electrons didn't reach self-consistency.", "Cell 4 gave no response to a field. Its gap in r²SCAN is under 0.25 eV, which is too narrow for a finite field.", "HSE06's highest filled and lowest empty levels at Γ, which may be a defect's, lie 0.29, 0.48, 0.75, 0.37 eV apart in the cells. It puts the six levels on each side of the gap 0.29 eV further apart, on average, than r²SCAN does.", "The cells' own indices are 4.345, 4.816, 4.914, 4.407, and those cells' mean density is 5.577 g/cm³.", "These cells' mean spectrum absorbs at the index's wavelength (α is about 40,000 cm⁻¹), so that figure is the real part."]}, "run_times": ["melt and quench on a learned NEP in LAMMPS, and an anneal on PET-MAD-S 1.6, 6 runs (100 atoms): 608 to 1,194 s each on 4 vCPUs (AMD EPYC, Intel Xeon).", "r²SCAN+rVV10 relaxation in VASP, 6 runs (100 atoms): 799 to 1,720 s each on 16 vCPUs (AMD EPYC).", "a step, with no result, 4 runs: 143 to 7,036 s each on 16 vCPUs (AMD EPYC, Intel Xeon).", "r²SCAN+rVV10 elastic constants in VASP, 6 runs (100 atoms): 1,136 to 2,109 s each on 16 vCPUs (AMD EPYC, Intel Xeon).", "HSE06 levels in VASP, 4 runs (100 atoms): 176 to 264 s each on 16 vCPUs (AMD EPYC).", "r²SCAN optical spectrum in VASP, 4 runs (100 atoms): 516 to 1,547 s each on 16 vCPUs (AMD EPYC)."]}